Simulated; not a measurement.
{"formula": "Rb2Bi2(SeO3)3F2", "space_group": "Cm", "property": "point defect", "of": {"defect": "O on F's site"}, "method": {"name": "HSE06 supercell at one k-point, with the atoms held where r²SCAN left them after a search in PBEsol, and corrected for its size", "program": "VASP 6.6.1, with our DFT code for the band gap and the permittivities, and pydefect 0.10.1 for the correction", "known_error": "This sort of defect wasn't checked systematically, but donors' levels deeper than 0.1 eV were 0.3 eV from measured ones on average, and anion vacancies' 0.5 eV; it binds localised holes less deeply than our study in r²SCAN, by up to 2 eV in the widest gaps."}, "notes": ["Charges from +3 to −1 were calculated, in a supercell of 54 atoms whose images lie 9.8 Å apart. There, at one mean-value k-point, away from Γ, VASP relaxed 16 defect structures with PBEsol, and then, with r²SCAN, the best at each charge that the defect held. A relaxation stops, often at its first step in the second functional, once it is predicted to gain under 4 meV more in the first or 8 meV in the second, and that gain is counted. One that runs out of steps may have up to 50 meV left. The size correction (after Kumagai and Oba) uses a static permittivity of 11 to 39 by axis.", "Only the nearest neighbours are listed, so longer bonds may be left out.", "In such a compound of Bi, HSE06's gap may be too wide as well as too narrow, and the levels' depths err with it.", "The remaining notes are on the crystal's structure and ground state.", "With spin–orbit coupling a gap in r²SCAN is usually too narrow, so it needn't be nearer the real one than the gap without."], "caution": "Some of these results are doubtful; see the notes after them.", "values": {"host_band_gap_eV": 4.53, "stable_charges": [0, -1], "further_charges_may_be_stable": true, "transition_levels": [{"charges": "0/-1", "above_valence_band_eV": null, "below_conduction_band_eV": null}]}, "structure": {"cell": {"a": 13.189, "b": 5.971, "c": 7.719, "beta": 92.91}, "sites": [["Rb", "2a", 0, 0, 0], ["Rb", "2a", 0.4246, 0, 0.3419], ["Bi", "2a", 0.1151, 0, 0.5226], ["Bi", "2a", 0.7115, 0, 0.1821], ["Se", "2a", 0.3088, 0, 0.8973], ["Se", "2a", 0.6117, 0, 0.7498], ["Se", "2a", 0.8432, 0, 0.5623], ["O", "2a", 0.1878, 0, 0.8135], ["O", "2a", 0.5843, 0, 0.9635], ["O", "2a", 0.9415, 0, 0.4246], ["O", "4b", 0.0378, 0.2849, 0.6683], ["O", "4b", 0.2723, 0.2842, 0.4775], ["O", "4b", 0.3092, 0.2237, 0.0357], ["F", "4b", 0.0973, 0.2522, 0.2669]], "relaxed_in": "r²SCAN", "starting_structure": "a measured one from the Crystallography Open Database"}, "ground_state": {"method": "r²SCAN", "program": "our DFT code", "energy_above_hull_meV_per_atom": 0, "magnetic_order": "none"}, "notes_on_the_results": {"notes": ["VASP then ran HSE06 on two of the defect's structures and on the perfect cell, with the atoms held. Those are the states that were stable in r²SCAN or might become so, and the hybrid hasn't tested any other charge. The valence-band top is the perfect cell's highest level, moved by r²SCAN's step from its k-point to the true top, and the gap of 4.5 eV is HSE06's by our DFT code. These values leave out spin–orbit coupling, which narrows the ground state's gap by 0.69 eV.", "As the Fermi level rises through the gap, the defect's charge goes from 0 to −1. (0/−1) isn't settled: at a charge of 0, the study in r²SCAN, with self-interaction taken out, traps its hole, and the hybrid binds it less than that study does, and by under 0.6 eV if at all, on a structure from that study. It isn't known whether the defect can turn positive.", "Counting from the valence-band top, the study from r²SCAN's energies, in the same gap, has (0/−1) at 1.04 eV. That study's energy at a charge of 0 isn't plain r²SCAN's, whose self-interaction tends to spread a carrier. The trapped hole's energy is taken from its orbital, as calculated in the same structure without that carrier.", "At a charge of −1, it has 2 Bi at 2.08 to 2.18 Å and 2 Rb at 2.81 Å, where F had 2 Bi at 2.23 to 2.48 Å and 2 Rb at 2.80 Å.", "With self-interaction taken out, the study in r²SCAN traps a hole 1.04 eV from the valence-band top, at a charge of 0. Methods can differ by half an eV or more on such a carrier, even on one structure.", "These further numbers aren't settled. A state at a charge of 0 isn't counted, since a carrier is bound less than in r²SCAN with its self-interaction taken out. If it is counted, then by HSE06's own states, at 0 and −1, (0/−1) lies 0.46 eV above the valence-band top.", "No starting structure put a second hole into the first one's distortion, so a state with two may lie lower than any here, which would deepen its level or add one.", "The remaining notes are on the crystal's structure and ground state.", "Without spin–orbit coupling, a wide gap in r²SCAN of an oxide of Bi is typically within about 10% of the measured edge of absorption."]}, "run_times": {"this_property": ["Our DFT code, r²SCAN single point (18 atoms, 36 k-points): 13 s on 4 vCPUs (AMD EPYC).", "Our DFT code, HSE06 single point with band energies (18 atoms, 30 k-points, bands at 3 k-points): 82 s on 16 vCPUs (AMD EPYC).", "Our DFT code, r²SCAN single point with band energies (18 atoms, 75 k-points, bands at 4 k-points): 53 s on 4 vCPUs (Intel Xeon).", "Our DFT code, r²SCAN DFPT Γ-point phonons, permittivity and Born charges with their ground state (18 atoms, 36 k-points, further k-points of its own for the field's response): 70 s on 16 vCPUs (AMD EPYC).", "pydefect, finite-size charge corrections, 27 runs: 2 to 5 s each on 4 vCPUs, summing to 79 s.", "Its runs, timed or not, include those on the perfect crystal, and the semilocal search for the defect's structures."]}}